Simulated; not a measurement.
{"formula": "BiCmI6", "space_group": "C2", "property": "electric field gradients and quadrupole couplings", "method": {"name": "r²SCAN+rVV10", "program": "dft", "known_error": "In our tests on 74 crystals, none a known magnet or with a U, 83 quadrupole couplings lay typically 10% from the measured ones, but small ones can be far off, and in four salts with nearly degenerate d orbitals Fe's Mössbauer splittings were mostly 1.6 to 3 times too large."}, "notes": ["The gradients are for atoms at rest. Vzz is the tensor's principal value of largest size. A coupling is the size of eQVzz/h, for the isotope's tabulated quadrupole moment Q (Stone, IAEA, INDC(NDS)-0833, 2021, and for Bi arXiv:2503.19488). A site's number counts its element's sites in the structure's order. The gradients are calculated with harder PAW data than usual, which can change the gradients at elements other than Bi by about a tenth.", "Spin–orbit coupling is left out, which can move the gradients at and beside Bi, Cm and I. In our tests it moved some heavy elements' by next to nothing, and Bi's in Bi₂Se₃ by over half.", "The gradients are those of the magnetic state, whose order, uneven filling of the orbitals or slight distortion can give a site a gradient or an asymmetry that the structure's symmetry forbids. Where it makes a site's atoms differ, the largest is given. An NQR line leaves out the hyperfine field of that order, which would split it.", "The remaining notes are on the crystal's structure and ground state.", "Nearly all the compounds of Cm from which the hull is built are copies of like elements' compounds, so a missing competing phase is likelier than usual.", "Without spin–orbit coupling, the gap in r²SCAN+rVV10 of a compound of Pb, Bi or Po can be far wider than the real one, as it is in PbTe and Bi₂Te₃.", "With spin–orbit coupling a gap in r²SCAN+rVV10 is usually too narrow, so it needn't be nearer the real one than the gap without.", "r²SCAN+rVV10 can choose the wrong magnetic order, or give one to a crystal that really has none."], "caution": "The crystal's structure or ground state is in some doubt; see the notes after the results.", "values": {"sites": {"Bi": {"Vzz_1e21_V_per_m2": -2.65, "asymmetry": 0.29, "Vzz_axis": "at 46° to its shortest bond (to I)", "isotope": "209Bi", "quadrupole_coupling_size_MHz": 27.0, "highest_NQR_line_MHz": 4.47}, "Cm": {"Vzz_1e21_V_per_m2": null}, "I1": {"Vzz_1e21_V_per_m2": 31.3, "asymmetry": 0.77, "isotope": "127I", "quadrupole_coupling_size_MHz": 521, "highest_NQR_line_MHz": 143}, "I2": {"Vzz_1e21_V_per_m2": 32.0, "asymmetry": 0.75, "isotope": "127I", "quadrupole_coupling_size_MHz": 532, "highest_NQR_line_MHz": 147}, "I3": {"Vzz_1e21_V_per_m2": 31.9, "asymmetry": 0.76, "isotope": "127I", "quadrupole_coupling_size_MHz": 531, "highest_NQR_line_MHz": 146}}}, "structure": {"cell": {"a": 7.597, "b": 13.149, "c": 7.433, "beta": 109.73}, "sites": [["Bi", "2a", 0, 0, 0], ["Cm", "2a", 0, 0.3333, 0], ["I", "4c", 0.246, 0.1669, 0.2577], ["I", "4c", 0.2482, 0.3348, 0.7461], ["I", "4c", 0.2482, 0.9984, 0.7463]], "relaxed_in": "r²SCAN+rVV10", "starting_structure": "a guess, made by putting other elements into another crystal's structure, with its cell estimated from like compounds, by learned potentials and a fit to DFT's volumes"}, "ground_state": {"method": "r²SCAN+rVV10", "program": "dft", "energy_above_hull_meV_per_atom": 9, "magnetic_order": "ferromagnetic", "kind_of_order_is_decided_in_this_method": false}, "notes_on_the_results": {"notes": ["In 10²¹ V/m², Vzz comes out as +0.47 (asymmetry 0.63) at Cm. That isn't given as a value, since the f shell may be partly filled, and this calculation can't be relied on for which of its orbitals are filled.", "By Löwdin's projections, Bi's p orbital along the axis of Vzz holds 0.77 electrons, and the two across it 0.76 each on average. These counts move charge from anions to cations, so they compare only between sites with like neighbours, and to about 0.03 electron. In our tests an imbalance of under 0.2 electron followed the gradient poorly.", "The remaining notes are on the crystal's structure and ground state.", "The magnetic order is undecided, since the lowest states are too close to rank with confidence. The spins lie 7.4 Å or more apart and hardly couple, so they would be paramagnetic at all but the lowest temperatures.", "The gap depends on the order: in r²SCAN+rVV10 and on the same k-points, another state, with opposed spins and no net moment, has a gap that is 0.11 eV wider."]}, "run_times": {"this_property": ["r²SCAN+rVV10 single point with electric field gradients (8 atoms, 180 k-points, spin-polarised, 800 eV cutoff): 83 s on 16 vCPUs (AMD EPYC).", "r²SCAN+rVV10 single point (8 atoms, 180 k-points, spin-polarised): 59 s on 16 vCPUs (AMD EPYC).", "Together these used 38 vCPU-minutes."]}}